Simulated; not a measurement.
{"formula": "UBr2Cl", "space_group": "Cmcm", "property": "one free layer's structure and bands, and the energy to peel it off the crystal", "method": {"name": "r²SCAN+rVV10, with HSE06 for the gap that is marked so", "program": "dft", "known_error": "Layers with moments or a Hubbard U are all but untested against measurement, and in our tests of r²SCAN+rVV10 on others its exfoliation energies lay within the wide scatter of measurements for three crystals and 35% under the one measurement for a fourth, the gaps of 11 monolayers were on average a fifth narrower than tunnelling spectra give on a substrate (which itself narrows them), and the ionisation energies of three dichalcogenides were within 0.15 eV of the usual values on a substrate, so that with the narrow gaps their affinities came out 0.4 to 0.6 eV too large, while wide-gap BN's ionisation energy was 1.5 eV too small. Those tests were all without HSE06."}, "notes": ["The f electrons may fill other orbitals in each run in HSE06 or with spin–orbit coupling, which isn't checked, so those gaps are less sure.", "The layer's other figures leave out spin–orbit coupling.", "The free layer keeps the order of spins that it has within the crystal, and no other was tried.", "The shortest contact between the crystal's layers is Br–Br.", "The layer was relaxed with about 14 Å of vacuum between its images, keeping its symmetry, and wasn't tested for distortions or unstable vibrations. Its cell is converged to about 0.3% by its stress, with any steps made between relaxations in fixed cells.", "The space group and the ground state are the bulk crystal's, as are the sizes of the errors in the later notes, though their warnings about the method hold for the layer too.", "The remaining notes are on the crystal's structure and ground state.", "A partly filled 5f shell has several states in r²SCAN, and a calculation can end in one that is up to 0.1 eV per atom above the lowest, with another gap and another ranking of the magnetic orders.", "The ground state's moments on uranium are the spins alone, without the orbital moments that spin–orbit coupling brings. The real moments on uranium, and their order, may be quite different, or they may vanish.", "r²SCAN puts the filled 5f levels of uranium too high and the empty ones too low, so the real gap may be much wider than r²SCAN's, as it was by 1.5 to 2 eV in our tests of three dioxides.", "With spin–orbit coupling a gap in r²SCAN+rVV10 is usually too narrow, so it needn't be nearer the real one than the gap without.", "r²SCAN+rVV10 can choose the wrong magnetic order, or give one to a crystal that really has none."], "caution": "Some of these results are doubtful; see the notes after them.", "values": {"exfoliation_energy_meV_per_Å2": 14.7, "exfoliation_energy_meV_per_atom": 68, "layer_band_gap_eV": 0.83, "layer_gap_is_direct": true, "layer_valence_top_at": "Γ", "layer_conduction_bottom_at": "Γ", "layer_band_gap_hse06_eV": 2.15, "layer_band_gap_with_spin_orbit_eV": 0.65, "layer_ionisation_energy_eV": 4.64, "layer_electron_affinity_eV": 3.81, "layer_magnetic_order": "ferromagnetic", "layer_net_moment_μB_per_formula_unit": 3.0, "layer_thickness_between_outermost_nuclei_Å": 3.95, "layer_strain_when_freed_percent": {"least": -0.2, "greatest": 0.0}, "layer_spacing_in_the_crystal_Å": 6.22, "shortest_contact_between_layers_Å": 3.67}, "structure": {"free_layer": {"layer_group_in_its_standard_setting": "pmmn", "cell": {"a": 4.063, "b": 9.108, "gamma": 90.0}, "columns": ["element", "x", "y", "height_Å", "moment_within_its_sphere_μB"], "atoms": [["U", 0.75, 0.25, -0.117, 2.68], ["U", 0.25, 0.75, 0.117, 2.68], ["Br", 0.75, 0.5628, -1.396, -0.02], ["Br", 0.75, 0.9372, -1.396, -0.02], ["Br", 0.25, 0.0628, 1.396, -0.02], ["Br", 0.25, 0.4372, 1.396, -0.02], ["Cl", 0.25, 0.25, -1.976, -0.02], ["Cl", 0.75, 0.75, 1.976, -0.02]], "relaxed_in": "r²SCAN+rVV10"}, "bulk_crystal": {"cell": {"a": 4.071, "b": 12.448, "c": 9.111}, "sites": [["U", "4c", 0, 0.24, 0.25], ["Br", "8f", 0, 0.14, 0.5634], ["Cl", "4c", 0, 0.5892, 0.25]], "relaxed_in": "r²SCAN+rVV10", "starting_structure": "a calculated one from the Open Quantum Materials Database"}}, "ground_state": {"method": "r²SCAN+rVV10", "program": "dft", "energy_above_hull_meV_per_atom": 10, "magnetic_order": "ferromagnetic", "kind_of_order_is_decided_in_this_method": false}, "notes_on_the_results": {"notes": ["Those differ slightly, which adds to the error of any difference between the runs, and can by itself fail a check.", "Where the edges lie is less sure than the gap, since other valleys may come close.", "In HSE06, by the DFT code, at the same positions and without spin–orbit coupling, the layer's gap is 2.15 eV. That is from a start with the d or f orbitals filled another way, which ends 5 meV per atom below the usual start, with no atom moved. The crystal's gap in HSE06 is 1.82 eV.", "In the DFT code's r²SCAN+rVV10, the layer's gap is 0.65 eV with spin–orbit coupling and 0.83 eV without. The run with the coupling was started with the spins along the layer's normal.", "The layer keeps about the crystal's gap, which suggests that its f electrons fill the same orbitals. If they don't, the exfoliation energy may be far off.", "The remaining notes are on the crystal's structure and ground state.", "The magnetic order is undecided, since the lowest states are too close to rank with confidence.", "The gap depends on the order: in r²SCAN+rVV10 and on the same k-points, another state, with opposed spins and no net moment, has a gap that is 0.16 eV wider."]}, "run_times": {"this_property": ["r²SCAN+rVV10 single point, 5 runs (8 atoms, 192 k-points, spin-polarised): 36 to 63 s each on 16 vCPUs, summing to 4.0 min.", "r²SCAN+rVV10 single point, 2 runs (8 atoms, 32 k-points, spin-polarised, cell with vacuum): 82 to 92 s each on 4 vCPUs (AMD EPYC).", "r²SCAN+rVV10 relaxation in a fixed cell, 4 runs (8 atoms, 32 k-points, spin-polarised, cell with vacuum, 4 steps): 60 s to 1.9 min each on 16 vCPUs, summing to 5.1 min.", "r²SCAN+rVV10 single point, 3 runs (8 atoms, 192 k-points, spin-polarised): 26 to 65 s each on 16 vCPUs, summing to 2.4 min.", "r²SCAN+rVV10 single point with band energies, 5 runs (8 atoms, spin-polarised, cell with vacuum): from 22 s (32 k-points, bands at 8 k-points) to 59 s (16 k-points, bands at 12 k-points) on 16 vCPUs, summing to 3.5 min.", "HSE06 single point with band energies, 2 runs (8 atoms, 18 k-points, bands at 2 k-points, spin-polarised): 3.5 to 5.1 min each on 32 vCPUs (Intel Xeon).", "HSE06 single point with band energies, 2 runs (8 atoms, 45 k-points, bands at 3 k-points, spin-polarised): 98 s to 2.6 min each on 16 vCPUs (AMD EPYC).", "PBEsol+U single point, 4 runs (8 atoms, spin-polarised): from 7 s (12 k-points) to 14 s (6 k-points, cell with vacuum) on 4 vCPUs (AMD EPYC), summing to 42 s.", "PBEsol+U search for the lowest filling of the orbitals, 2 runs (8 atoms, spin-polarised, light settings): 23 s (12 k-points) and 37 s (6 k-points, cell with vacuum) on 4 vCPUs (AMD EPYC).", "r²SCAN+rVV10+SOC single point with band energies, 2 runs (8 atoms, 16 k-points, cell with vacuum): 2.6 min (bands at 12 k-points) and 2.8 min (with a search for the band edges over many further k-points) on 16 vCPUs.", "Together these used 12 vCPU-hours."]}}